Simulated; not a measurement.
{"formula": "CmTe2O5Br", "space_group": "I4/mmm", "property": "refractive index and optical absorption", "method": {"name": "r²SCAN+rVV10 by independent particles, moved to HSE06's gap, without excitons, local fields, phonons or spin–orbit coupling", "program": "dft", "known_error": "We have no test on magnets, and in our tests on 54 other crystals with direct gaps over 1.2 eV, it missed the refractive index measured below the gap by 3% on average."}, "notes": ["In a magnet one shift for all transitions is crude, and those within an ion's own shell, which colour many such crystals, are missing. If p, d or f levels of Cm and Te form a band edge, spin–orbit coupling mixes them, which can brighten a weak or forbidden transition, though not one that parity forbids, and can shrink the spread between polarisations. r²SCAN+rVV10 misplaces the f levels of Cm, so the transitions from or to them are unreliable.", "Spin–orbit coupling, which is left out, narrows the band gap by an estimated 0.19 eV, and may move the onsets by as much.", "The onsets share the error of HSE06's gap. We have no test on such magnets, and in our tests on four magnetic dioxides of actinides HSE06 missed the measured gap by 0.3 eV on average.", "Coordinates of k are in the reciprocal axes of the conventional cell.", "The remaining notes are on the crystal's structure and ground state.", "Nearly all the compounds of Cm from which the hull is built are copies of like elements' compounds, so a missing competing phase is likelier than usual.", "The gap in r²SCAN+rVV10 is typically 20 to 30% too narrow, by our tests.", "With spin–orbit coupling a gap in r²SCAN+rVV10 is usually too narrow, so it needn't be nearer the real one than the gap without.", "r²SCAN+rVV10 can choose the wrong magnetic order, or give one to a crystal that really has none."], "values": {"refractive_index_at_long_wavelengths": 2.41, "electronic_permittivity": 5.79, "refractive_index_at_589_nm": 2.52, "refractive_index_at_589_nm_by_polarisation": {"across c": 2.59, "along c": 2.37}, "birefringence_at_long_wavelengths": 0.191, "birefringence_at_589_nm": 0.218, "abbe_number": 17, "onset_of_direct_absorption_at_1_per_μm_eV": 3.68, "onset_above_band_gap_eV": 0.07, "onset_of_direct_absorption_at_10_per_μm_eV": 4.03, "direct_absorption_at_589_nm_per_μm": 0, "efficiency_of_an_ideal_solar_cell_0.5_μm_thick_by_direct_absorption_percent": 0.6}, "structure": {"cell": {"a": 5.378, "c": 18.615}, "sites": [["Cm", "4d", 0, 0.5, 0.25], ["Te", "4e", 0, 0, 0.1053], ["Te", "4e", 0, 0, 0.3729], ["Br", "4c", 0, 0.5, 0], ["O", "4e", 0, 0, 0.2695], ["O", "16m", 0.2331, 0.2331, 0.1572]], "relaxed_in": "r²SCAN+rVV10", "starting_structure": "a guess, made by putting other elements into another crystal's structure, with its cell estimated from like compounds, by learned potentials and a fit to DFT's volumes"}, "ground_state": {"method": "r²SCAN+rVV10", "program": "dft", "energy_above_hull_meV_per_atom": 0, "magnetic_order": "antiferromagnetic"}, "notes_on_the_results": {"notes": ["Every transition is moved up by 0.66 eV, which makes the least direct gap 3.65 eV, as in HSE06. The band gap in HSE06 is 3.61 eV, and without phonons nothing is absorbed between the two.", "The transition across r²SCAN+rVV10's least direct gap, at a point near k = (0.43, 0, 0), is weak: its Kane energy 2|p|²/m is 0.58 eV, as a mean over polarisations (0.87 across c and 0.00 along c). The first transition at that point whose mean Kane energy is 1 eV or more lies 0.53 eV higher.", "Some polarisation reaches 1 per μm at 3.66 eV, and at 3.81 eV all of them do, a spread of 0.15 eV. By axis, it is first reached at 3.66 eV across c and 3.81 eV along c.", "Up to 11 eV, the mean ε₂, smoothed by 0.1 eV, has peaks of 8.3 at 6.5 eV and 4.6 at 9.5 eV."]}, "run_times": {"this_property": ["HSE06 single point with band energies (18 atoms, 32 k-points, bands at 6 k-points, spin-polarised): 4.5 min on 16 vCPUs (Intel Xeon).", "r²SCAN+rVV10 single point with independent-particle optics, 2 runs (18 atoms, 147 k-points, spin-polarised): 28 s (1 k-point for the optics, 54 empty bands) and 5.7 min (81 empty bands, k·p interpolation between the k-points) on 16 vCPUs.", "Together these used 2.9 vCPU-hours."]}}